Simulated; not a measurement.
{"material": "amorphous Ge₈Se₆₀Te₃₂", "nominal_atomic_percent": {"Ge": 8.0, "Se": 60.0, "Te": 32.0}, "how_its_cells_were_made": "A learned potential (a NEP) cooled 6 melts of about 100 atoms (starting temperature 1200 K) at 0.7 K/ps, under 0.3 GPa, and another, PET-MAD, annealed them. VASP, in r²SCAN+rVV10 without spin, then relaxed each glass's atoms and volume at 0 K. The melts were cooled under a load, which was chosen to bring six trial glasses near their measured densities. So fast a quench leaves more disorder than a real glass has, and the composition may really crystallise or unmix.", "cell": "Number 3 of 5. One cell's values scatter about the glass's.", "atoms_in_the_cell": {"Ge": 8, "Se": 60, "Te": 32}, "structure": {"method": "A learned potential's quench, last relaxed in r²SCAN+rVV10 by our DFT code.", "cubic_cell_side_angstrom": 14.71, "positions_angstrom": {"Ge": [[2.79, 14.1, 3.89], [1.78, 8.34, 9.6], [5.24, 14.48, 6.45], [3.3, 0.18, 13.64], [3.28, 4.81, 5.65], [4.52, 9.28, 11.79], [2.82, 5.0, 8.61], [7.02, 8.39, 2.99]], "Se": [[14.08, 12.91, 3.05], [9.33, 12.73, 13.62], [4.73, 5.66, 7.34], [13.25, 2.21, 0.17], [2.69, 8.67, 13.19], [4.38, 1.54, 0.62], [10.0, 6.6, 5.38], [1.77, 0.67, 2.26], [5.1, 0.02, 4.07], [4.91, 1.87, 7.53], [11.48, 13.21, 8.53], [5.8, 10.85, 7.84], [4.15, 8.25, 9.66], [1.75, 4.47, 2.42], [5.79, 4.62, 13.66], [3.24, 7.82, 3.67], [13.69, 8.26, 3.76], [0.45, 13.39, 0.06], [6.31, 2.37, 14.21], [10.28, 8.65, 6.49], [8.15, 1.1, 3.53], [0.92, 0.54, 13.44], [9.16, 14.61, 12.28], [0.91, 6.41, 8.56], [7.46, 1.76, 10.14], [7.47, 11.68, 6.47], [2.01, 3.89, 0.15], [1.67, 3.17, 11.26], [12.16, 0.61, 13.65], [6.05, 8.03, 13.1], [4.5, 3.76, 3.94], [8.92, 5.33, 7.04], [6.66, 8.05, 5.33], [1.96, 3.36, 7.09], [3.66, 12.81, 7.07], [9.17, 9.48, 3.02], [7.56, 14.01, 6.95], [7.43, 6.29, 1.92], [14.08, 5.58, 12.07], [12.54, 13.67, 10.56], [0.78, 8.56, 11.77], [13.41, 4.6, 4.84], [12.21, 4.09, 12.15], [5.31, 5.6, 1.02], [1.92, 14.25, 6.11], [2.92, 11.8, 3.23], [7.21, 2.28, 7.87], [3.45, 12.62, 14.34], [6.67, 3.91, 5.02], [3.55, 4.51, 10.8], [14.64, 11.65, 13.17], [1.24, 10.02, 7.99], [9.51, 3.69, 14.69], [11.3, 11.77, 5.39], [1.74, 6.48, 4.91], [10.61, 2.21, 6.53], [7.22, 5.62, 10.24], [5.42, 9.56, 1.75], [4.36, 0.62, 11.54], [7.99, 3.49, 3.17]], "Te": [[5.48, 11.85, 3.04], [14.11, 9.14, 1.43], [0.18, 2.73, 3.59], [0.08, 5.61, 14.5], [8.42, 14.51, 1.25], [9.86, 11.18, 9.23], [5.96, 12.41, 13.77], [8.22, 8.92, 12.06], [11.34, 10.21, 11.26], [5.54, 11.65, 11.13], [7.82, 7.96, 9.49], [11.33, 3.28, 1.64], [2.25, 0.94, 10.17], [7.96, 13.92, 10.11], [13.84, 2.47, 8.94], [12.38, 11.42, 1.76], [9.22, 6.14, 13.59], [12.56, 6.0, 2.93], [12.86, 1.01, 6.85], [4.39, 9.17, 5.58], [0.11, 11.96, 9.3], [9.63, 4.94, 11.05], [12.56, 8.01, 9.92], [10.34, 14.05, 4.71], [11.96, 1.59, 11.01], [11.1, 14.18, 2.0], [9.74, 9.71, 0.56], [12.7, 8.86, 7.32], [13.79, 12.21, 5.53], [1.83, 12.1, 11.5], [11.64, 7.78, 14.7], [10.97, 4.23, 8.13]]}}, "density": {"method": "The volume that VASP's r²SCAN+rVV10 gave after the learned potential's quench.", "known_error": "It was about 4% under the measured density in 32 chalcogenide glasses and films.", "g_per_cm3": 4.91}, "thermal_conductivity": {"method": "Calculated by the harmonic theory of Allen and Feldman, in r²SCAN+rVV10 without spin, by our plane-wave PAW DFT code. That relaxed the cell's atoms again at its volume, to 0.003 eV/Å, and found its force constants by perturbation theory, at 300 eV and Γ. They were interpolated to 4×4×4 wavevectors. The long-ranged forces of the Born charges are left out in this cell, where the filled and empty levels at that k-point, which may be a defect's, lie within 0.5 eV, and the levels there are smeared by 0.05 eV. A mode's diffusivity sums its couplings to the others by the heat flux, and we gave that sum's delta function a Gaussian's standard deviation of 0.31 meV, which is four spacings of the lower half of the modes. The modes have Bose–Einstein statistics, and the structure is frozen at every temperature. Anharmonicity, the long free paths of sound waves, any electrons' heat and a film's interfaces are left out.", "known_error": "It usually reads low, and it failed its check on changes. For about 35 chalcogenide glasses and films at room temperature, it gave a median of about 0.75 of the measured value, and 0.6 to 1.15 for eight in ten. Most bulk selenides read about 0.7, as did Ge₂Sb₂Te₅, the best-measured film, while one laboratory's films and two Te-rich glasses mostly read high. It followed the changes among bulk Ge–Ga–Se glasses, but among like tellurides it did worse than assuming none. Other temperatures are unchecked, and many such glasses soften or crystallise below 600 K.", "at_300_k_w_per_m_k": 0.125, "along_x_y_and_z_at_300_k_w_per_m_k": [0.115, 0.139, 0.122], "by_temperature_w_per_m_k": {"100 K": 0.118, "150 K": 0.122, "200 K": 0.124, "250 K": 0.125, "300 K": 0.125, "400 K": 0.126, "500 K": 0.126, "600 K": 0.126}}, "notes_on_the_results": {"remarks": ["One melt gave no relaxation. The relaxation stalled."]}, "run_times": ["r²SCAN+rVV10 relaxation, perturbation theory and Allen–Feldman sums in our DFT code (100 atoms): 1,043 s on 16 vCPUs (AMD EPYC)."]}